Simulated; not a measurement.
{"formula": "BaCuPuSe3", "space_group": "Cmcm", "property": "band gap", "method": {"name": "HSE06, without phonons or spin–orbit coupling", "program": "dft", "known_error": "We have no test on such magnets, and in our tests on four magnetic dioxides of actinides HSE06 missed the measured gap by 0.3 eV on average."}, "notes": ["Whether the gap is direct is judged in the zone of the magnetic cell, which is twice as large as the crystal's primitive cell and folds its bands.", "Spin–orbit coupling, which is left out, splits a partly filled f shell, and may change this gap markedly.", "The remaining notes are on the crystal's structure and ground state.", "A partly filled 5f shell has several states in r²SCAN, and a calculation can end in one that is up to 0.1 eV per atom above the lowest, with another gap and another ranking of the magnetic orders.", "r²SCAN puts the filled 5f levels of plutonium too high and the empty ones too low, so the real gap may be much wider than r²SCAN's.", "r²SCAN+rVV10 can choose the wrong magnetic order, or give one to a crystal that really has none."], "caution": "The crystal's structure or ground state is in some doubt; see the notes after the results.", "structure": {"cell": {"a": 4.2, "b": 13.925, "c": 10.793}, "sites": [["Ba", "4c", 0, 0.2541, 0.25], ["Cu", "4c", 0, 0.5334, 0.25], ["Pu", "4a", 0, 0, 0], ["Se", "4c", 0, 0.9312, 0.25], ["Se", "8f", 0, 0.3636, 0.5664]], "relaxed_in": "r²SCAN+rVV10", "starting_structure": "a calculated one from the Alexandria database"}, "values": {"band_gap_eV": 1.29, "gap_type": "direct", "least_direct_gap_eV": 1.29, "band_gap_with_spin_orbit_eV": null}, "ground_state": {"method": "r²SCAN+rVV10", "program": "dft", "energy_above_hull_meV_per_atom": 0, "band_gap_eV": 0.44, "band_gap_with_spin_orbit_eV": 0.48, "magnetic_order": "antiferromagnetic"}, "notes_on_the_results": {"notes": ["HSE06 with spin–orbit coupling isn't set up here for magnets. The change that the coupling makes in r²SCAN+rVV10 would leave a gap of 1.34 eV, but what it does to this partly filled shell there needn't hold in HSE06.", "The remaining notes are on the crystal's structure and ground state.", "The ground state's moments on plutonium are the spins alone, without the orbital moments that spin–orbit coupling brings. The real moments on plutonium, and their order, may be quite different, or they may vanish.", "The ground state's band edges weren't searched for again with spin–orbit coupling, so its gap with that may be too wide."]}, "run_times": {"this_property": ["HSE06 single point with band energies, 2 runs (24 atoms, 12 k-points, bands at 4 k-points, spin-polarised): 20 to 36 min each on 32 vCPUs (Intel Xeon).", "PBEsol+U single point, 2 runs (24 atoms, 6 k-points, spin-polarised): 81 s to 7.7 min each on 4 vCPUs (Intel Xeon).", "PBEsol+U search for the lowest filling of the orbitals (24 atoms, 6 k-points, spin-polarised, light settings): 4.3 min on 16 vCPUs (Intel Xeon).", "Together these used 31 vCPU-hours."]}}